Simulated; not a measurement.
{"formula": "LaZn13", "space_group": "Fm-3c", "property": "plasma frequency and Fermi velocity", "method": {"name": "r²SCAN", "program": "The DFT code and BoltzTraP2 26.3.1", "known_error": "In our tests on 28 metals, its plasma frequencies missed the measured ones by 13% in the median and were mostly too high, most of all in the magnets Fe and FeSn, at 1.7 and 2.6 times the measured."}, "notes": ["BoltzTraP2 interpolated the bands from 328 irreducible k-points. The sums over the Fermi surface are at 300 K, without spin–orbit coupling. The plasma frequency is Drude's, unscreened. All electrons are taken to have one mean free path λ, which isn't calculated. Correlations that make electrons heavier are left out."], "structure": {"cell": {"a": 12.05}, "sites": [["La", "8a", 0.25, 0.25, 0.25], ["Zn", "8b", 0, 0, 0], ["Zn", "96i", 0, 0.1206, 0.1785]], "relaxed_in": "r²SCAN", "starting_structure": "a calculated one from the Materials Project"}, "values": {"plasma_frequency_eV": 4.33, "rms_fermi_velocity_1e5_m_per_s": 7.1, "resistivity_times_mean_free_path_1e-16_ohm_m2": 20.1}, "ground_state": {"method": "r²SCAN", "program": "dft", "energy_above_hull_meV_per_atom": 0, "magnetic_order": "none"}, "notes_on_the_results": {"notes": ["On their own k-mesh, these sums have 0.22 states per eV and atom at the Fermi level."]}, "run_times": {"this_property": ["r²SCAN single point with band energies, 9 runs (28 atoms, 5×5×5 k-mesh): from 13 s (bands at 16 k-points) to 80 s (bands at 320 k-points) on 16 vCPUs (AMD EPYC), summing to 7.5 min.", "BoltzTraP2, band interpolation and Boltzmann transport, 5 runs (28 atoms, 7 bands): from 7 s (29 irreducible k-points) to 9 s (328 irreducible k-points) on 4 vCPUs (Intel Xeon), summing to 43 s.", "Together these used 2.0 vCPU-hours."]}}